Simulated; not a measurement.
{"formula": "TiO2", "space_group": "C2/m", "property": "point defect", "of": {"defect": "Ga on Ti's site", "site": ["Ti", "4i", 0.1944, 0, 0.7827]}, "method": {"name": "r²SCAN supercell at one k-point, searched from several starting structures in PBEsol, corrected for its size, and set against HSE06's band edges", "program": "VASP 6.6.1, with our DFT code for the band edges and the permittivity, and pydefect 0.10.1 for the correction", "known_error": "Twenty-four acceptors' levels were 0.26 eV from measured ones on average, and mostly too deep; formation energies were 0.5 eV off for Schottky and Frenkel pairs, nearly all in halides, and a like calculation of neutral oxygen vacancies was 0.8 eV off."}, "notes": ["Each charge's spin was chosen in PBEsol, at a k-point that splits degenerate levels, so a higher one may be the true one. Only the nearest neighbours are listed, so longer bonds may be left out. In such a compound of Ti, HSE06's gap may be too wide as well as too narrow, and the levels' depths err with it. The edges' error also passes into the formation energies of charged states, and of those with a shallow or localised carrier.", "The remaining notes are on the crystal's structure and ground state.", "In a wide-gap oxide of Ti, V, Nb, Ta, Mo or W, the gap in r²SCAN is typically 0 to 15% below the measured edge of absorption, by our tests."], "caution": "Some of these results are doubtful; see the notes after them.", "values": {"host_band_gap_eV": 4.38, "stable_charges": [0, -1], "further_charges_may_be_stable": true, "transition_levels": [{"charges": "0/-1", "above_valence_band_eV": 1.09, "below_conduction_band_eV": 3.29}], "formation_energy_with_fermi_level_at_valence_band_top_eV": {"0": 1.88, "-1": 2.97}, "formation_energy_with_fermi_level_in_mid_gap_eV": 0.78, "growth_for_these_energies": {"favours_the_defect": "most", "chemical_potentials_from_elements_at_0_K_eV": {"Ga": -3.57, "Ti": -7.77}, "in_equilibrium_with": ["O₂ gas at 1000 K and 1 bar", "solid Ga₂O₃ from the Materials Project"]}, "unpaired_electrons": {"0": 1, "-1": 0}, "capture_of_a_carrier": {"charge_before": 0, "captures": "electron", "zero_phonon_line_eV": 3.29, "relaxation_energy_eV": 1.3, "mean_phonon_energy_meV": 63, "huang_rhys_factor": 20.5, "classical_barrier_to_nonradiative_capture_eV": 0.77, "emission_peak_if_radiative_eV": 1.99, "emission_width_at_300_K_eV": 0.73}}, "structure": {"cell": {"a": 12.187, "b": 3.733, "c": 6.561, "beta": 107.01}, "sites": [["Ti", "4i", 0.1007, 0, 0.2097], ["Ti", "4i", 0.1944, 0, 0.7827], ["O", "4i", 0.0583, 0, 0.8705], ["O", "4i", 0.133, 0, 0.5036], ["O", "4i", 0.264, 0, 0.1531], ["O", "4i", 0.3615, 0, 0.7942]], "relaxed_in": "r²SCAN", "starting_structure": "a calculated one from the Materials Project"}, "ground_state": {"method": "r²SCAN", "program": "our DFT code", "energy_above_hull_meV_per_atom": 0, "magnetic_order": "none"}, "notes_on_the_results": {"notes": ["Charges from +1 to −1 were calculated, in a supercell of 96 atoms whose images lie 9.9 Å apart. There, at one mean-value k-point, away from Γ, VASP relaxed eight defect structures with PBEsol, and then, with r²SCAN, the best at each charge that the defect held. A relaxation stops, often at its first step in the second functional, once it is predicted to gain under 4 meV more in the first or 8 meV in the second, and that gain is counted. One that runs out of steps may have up to 50 meV left. The size correction (after Kumagai and Oba) uses a static permittivity of 26 to 32 by axis. Of two sites it is on the one that is lowest at a charge of −1, by 0.08 eV in PBEsol. Its other charges were started only there, and on another site its levels may differ.", "Aligned by the mean electrostatic potential, HSE06's valence-band top lies 0.63 eV below r²SCAN's, and its conduction-band bottom 0.57 eV above r²SCAN's, whose gap is 3.18 eV with the supercell's settings. Unless it is said below, a deep level stays put while those edges move, so its depth changes by that edge's shift.", "At a charge of −1, it has 5 O at 1.85 to 2.03 Å, where Ti had 5 O at 1.76 to 2.02 Å. At a charge of 0, with one unpaired electron and 65% of the atoms' spin on one O, it has 6 O at 1.89 to 2.17 Å, where Ti had 6 O at 1.76 to 2.33 Å. At a charge of +1, with two unpaired electrons and 65% of the atoms' spin on two O, it has 6 O at 1.87 to 2.13 Å, where Ti had 6 O at 1.76 to 2.33 Å.", "At a charge of 0 the defect can capture an electron from the conduction-band bottom, which frees 3.29 eV. The atoms then move, by 2.0 amu^½ Å in mass-weighted distance, and give 1.30 eV to phonons, so the emission peaks at 1.99 eV. Of that relaxation, 0.29 eV is the correction for the cell's size, mostly for the ions' polarisation beyond it. The motion and its forces are only those within the cell. By the forces that set off that motion, the phonons' mean energy is 63 meV, and so the Huang–Rhys factor is 21. That makes the band 0.67 eV wide at half its height in the cold, and 0.73 eV at 300 K. The two states' parabolas cross 0.77 eV up, which is the classical barrier to capture without light. Any error in HSE06's gap passes into these energies. Stiff modes rule the phonons' mean energy, so the Huang–Rhys factor is a lower bound. In our tests in GaN, this method's emission peaks were 0.15 to 0.9 eV too low.", "At a charge of +1, but for the move of the valence-band top to HSE06's, holes are bound hardly more deeply than in the perfect crystal, if at all, and may lie on the host. So that charge isn't counted. Whether a charge more positive than 0 is stable isn't known, since that turns on an energy that this method can't give.", "These numbers aren't settled, and are only for information. With the Fermi level at the valence-band top, the formation energy came out at 1.08 eV at a charge of +1. Counted from the valence-band top, the runs put the level (+1/0) at 0.80 eV.", "O₂ is taken as no richer than at 1000 K and 1 bar, and all else is at 0 K. With the Fermi level less than 1.41 eV below the conduction-band bottom its energy is below zero, so it would form until it had pushed the Fermi level back.", "Another form of this crystal is 2 meV per atom lower, so this one may be unstable to a distortion that this supercell can't hold."]}, "run_times": {"this_property": ["Our DFT code, r²SCAN single point (12 atoms, 72 k-points): 7 s on 4 vCPUs (AMD EPYC).", "Our DFT code, HSE06 single point with band energies (12 atoms, 36 k-points, bands at 6 k-points): 52 s on 16 vCPUs (AMD EPYC).", "Our DFT code, r²SCAN single point with band energies (12 atoms, 135 k-points, bands at 4 k-points): 7 s on 4 vCPUs (AMD EPYC).", "Our DFT code, r²SCAN DFPT Γ-point phonons, permittivity and Born charges with their ground state (12 atoms, 72 k-points, further k-points of its own for the field's response): 17 s on 16 vCPUs (AMD EPYC).", "pydefect, finite-size charge corrections, 10 runs: 2 to 3 s each on 4 vCPUs (Intel Xeon), summing to 21 s.", "Its runs, timed or not, include those on the perfect crystal, and any on an element, but not those behind its hull of competing phases."]}}